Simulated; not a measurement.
{"material": "amorphous La₂Sr₂O₅ on GaN", "family": "amorphous insulators on GaN and silicon carbide", "design": {"channel": "GaN", "host": "Sr", "guest": "La", "share": 0.5, "nitrogen": 0}, "what": "one periodic stack of amorphous La₂Sr₂O₅ and GaN(0001), with two interfaces", "formula": "Ga120La22Sr22H18N120O64", "method": "Quenched from the melt with the learned potential PET-MAD, and partly relaxed in r²SCAN with the channel's inner planes held. The barriers use this stack's line-up, HSE06 edges for the channel, and dielectric-dependent PBE0 edges for the vibrating glass. The channel is two mirrored halves, whose backs are capped with hydrogen and face each other across a gap.", "check_against_measurements": {"summary": "Barriers for holes were compared with 18 photoemission values from three groups, mostly of simple oxides on GaN. A change of insulator within one group's values was 0.63 eV off, against 1.03 eV for predicting no change, but among the metal oxides alone it was hardly better than predicting no change. Barriers for electrons failed the same check (1.6 eV off, no better than no change), and oxynitrides, the interface's own dipole and the other properties are unchecked.", "properties": {"barrier for holes": {"bar": "missed, with an error in a change of 0.63 eV, where 0.5 was allowed and predicting no change gives 1.03", "least_change_taken_as_resolved": "0.65 eV"}}, "failed": {"barrier for electrons": "an error in a change of 1.63 eV, against a bar of 0.50 and 1.60 for predicting no change"}}, "known_limit": "Against 12 measured cases on GaN and SiC, ten of this method's conduction edges were within about 0.8 eV, as often high as low. MgO's was about 3 eV too low, and that of an oxide of Al and Ti 1.5 eV too high. So a change in the barrier for electrons between insulators was no better than predicting none.", "caveats": ["By our own rule, a cell is partly crystallised if its cations' strongest Bragg peak is over half a perfect crystal's. Glassy ones have 0.15 to 0.4 of it, and some lie between.", "The hybrid's gaps of these glasses can miss those of real films by about 2 eV either way. Silica's is 9.9 eV against a measured 8.9 (Afanas'ev and Stesmans, 2000), and MgO's barriers on GaN are 2.3 eV for holes and 0.1 for electrons, against a measured 1.2 and 2.8 (Supardan and colleagues, 2019)."], "against_photoemission": "This very pair wasn't compared. In the check's La₂O₃ on GaN, the barrier for holes is 0.97 eV below one group's measured value. This design may miss by another amount.", "quench_ps": 14.1, "partly_crystallised": false, "strongest_bragg_peak_of_the_cations": 0.331, "barriers_ev": {"electrons": 1.192, "holes": 0.196}, "r2scan_gap_at_one_k_point_ev": 1.788, "largest_force_left_ev_angstrom": 0.361, "structure_from_learned_potential": {"lattice_angstrom": [[9.567, 5.524, 0.0], [-9.567, 5.524, 0.0], [0.0, 0.0, 51.4]], "sites_fractional": [["Ga", 0.0116, 0.4999, 0.5489], ["Ga", 0.1659, 0.8307, 0.547], ["Ga", 0.998, 0.9936, 0.5476], ["Ga", 0.1775, 0.3317, 0.5467], ["Ga", 0.346, 0.663, 0.5451], ["Ga", 0.3309, 0.1614, 0.5368], ["Ga", 0.4993, 0.4966, 0.545], ["Ga", 0.6668, 0.8327, 0.5379], ["Ga", 0.4966, 0.9934, 0.5472], ["Ga", 0.6595, 0.323, 0.5479], ["Ga", 0.8347, 0.6663, 0.5494], ["Ga", 0.834, 0.1666, 0.5469], ["N", 0.1751, 0.6671, 0.5348], ["N", 0.3323, 0.9945, 0.5329], ["N", 0.1616, 0.1588, 0.5326], ["N", 0.3353, 0.4945, 0.5319], ["N", 0.502, 0.8348, 0.5315], ["N", 0.5001, 0.3287, 0.5322], ["N", 0.6697, 0.6653, 0.5335], ["N", 0.8361, 0.0004, 0.5335], ["N", 0.6643, 0.1608, 0.5342], ["N", 0.834, 0.4953, 0.5369], ["N", 0.9986, 0.829, 0.5342], ["N", 0.0064, 0.3315, 0.535], ["Ga", 0.1671, 0.6661, 0.4962], ["Ga", 0.3331, 0.9964, 0.4944], ["Ga", 0.1635, 0.166, 0.4944], ["Ga", 0.3331, 0.4991, 0.4947], ["Ga", 0.4984, 0.8336, 0.4939], ["Ga", 0.5025, 0.3347, 0.4941], ["Ga", 0.6679, 0.6648, 0.4947], ["Ga", 0.8359, 0.0026, 0.4948], ["Ga", 0.6663, 0.166, 0.496], ["Ga", 0.834, 0.4995, 0.4971], ["Ga", 0.9995, 0.8325, 0.4961], ["Ga", 0.0012, 0.3341, 0.4963], ["N", 0.0, 0.5, 0.4829], ["N", 0.1667, 0.8333, 0.4829], ["N", 0.0, 0.0, 0.4829], ["N", 0.1667, 0.3333, 0.4829], ["N", 0.3333, 0.6667, 0.4829], ["N", 0.3333, 0.1667, 0.4829], ["N", 0.5, 0.5, 0.4829], ["N", 0.6667, 0.8333, 0.4829], ["N", 0.5, 0.0, 0.4829], ["N", 0.6667, 0.3333, 0.4829], ["N", 0.8333, 0.6667, 0.4829], ["N", 0.8333, 0.1667, 0.4829], ["Ga", 0.0, 0.5, 0.4448], ["Ga", 0.1667, 0.8333, 0.4448], ["Ga", 0.0, 0.0, 0.4448], ["Ga", 0.1667, 0.3333, 0.4448], ["Ga", 0.3333, 0.6667, 0.4448], ["Ga", 0.3333, 0.1667, 0.4448], ["Ga", 0.5, 0.5, 0.4448], ["Ga", 0.6667, 0.8333, 0.4448], ["Ga", 0.5, 0.0, 0.4448], ["Ga", 0.6667, 0.3333, 0.4448], ["Ga", 0.8333, 0.6667, 0.4448], ["Ga", 0.8333, 0.1667, 0.4448], ["N", 0.1667, 0.6667, 0.4324], ["N", 0.3333, 1.0, 0.4324], ["N", 0.1667, 0.1667, 0.4324], ["N", 0.3333, 0.5, 0.4324], ["N", 0.5, 0.8333, 0.4324], ["N", 0.5, 0.3333, 0.4324], ["N", 0.6667, 0.6667, 0.4324], ["N", 0.8333, 1.0, 0.4324], ["N", 0.6667, 0.1667, 0.4324], ["N", 0.8333, 0.5, 0.4324], ["N", 0.0, 0.8333, 0.4324], ["N", 1.0, 0.3333, 0.4324], ["Ga", 0.1667, 0.6667, 0.3943], ["Ga", 0.3333, 1.0, 0.3943], ["Ga", 0.1667, 0.1667, 0.3943], ["Ga", 0.3333, 0.5, 0.3943], ["Ga", 0.5, 0.8333, 0.3943], ["Ga", 0.5, 0.3333, 0.3943], ["Ga", 0.6667, 0.6667, 0.3943], ["Ga", 0.8333, 1.0, 0.3943], ["Ga", 0.6667, 0.1667, 0.3943], ["Ga", 0.8333, 0.5, 0.3943], ["Ga", 0.0, 0.8333, 0.3943], ["Ga", 1.0, 0.3333, 0.3943], ["N", 0.0, 0.5, 0.3818], ["N", 0.1667, 0.8333, 0.3818], ["N", 0.0, 0.0, 0.3818], ["N", 0.1667, 0.3333, 0.3818], ["N", 0.3333, 0.6667, 0.3818], ["N", 0.3333, 0.1667, 0.3818], ["N", 0.5, 0.5, 0.3818], ["N", 0.6667, 0.8333, 0.3818], ["N", 0.5, 0.0, 0.3818], ["N", 0.6667, 0.3333, 0.3818], ["N", 0.8333, 0.6667, 0.3818], ["N", 0.8333, 0.1667, 0.3818], ["Ga", 0.0, 0.5, 0.3438], ["Ga", 0.1667, 0.8333, 0.3438], ["Ga", 0.0, 0.0, 0.3438], ["Ga", 0.1667, 0.3333, 0.3438], ["Ga", 0.3333, 0.6667, 0.3438], ["Ga", 0.3333, 0.1667, 0.3438], ["Ga", 0.5, 0.5, 0.3438], ["Ga", 0.6667, 0.8333, 0.3438], ["Ga", 0.5, 0.0, 0.3438], ["Ga", 0.6667, 0.3333, 0.3438], ["Ga", 0.8333, 0.6667, 0.3438], ["Ga", 0.8333, 0.1667, 0.3438], ["N", 0.1667, 0.6667, 0.3313], ["N", 0.3333, 1.0, 0.3313], ["N", 0.1667, 0.1667, 0.3313], ["N", 0.3333, 0.5, 0.3313], ["N", 0.5, 0.8333, 0.3313], ["N", 0.5, 0.3333, 0.3313], ["N", 0.6667, 0.6667, 0.3313], ["N", 0.8333, 1.0, 0.3313], ["N", 0.6667, 0.1667, 0.3313], ["N", 0.8333, 0.5, 0.3313], ["N", 0.0, 0.8333, 0.3313], ["N", 1.0, 0.3333, 0.3313], ["H", 0.3333, 1.0, 0.3115], ["H", 0.1667, 0.1667, 0.3115], ["H", 0.3333, 0.5, 0.3115], ["H", 0.5, 0.8333, 0.3115], ["H", 0.6667, 0.6667, 0.3115], ["H", 0.6667, 0.1667, 0.3115], ["H", 0.8333, 0.5, 0.3115], ["H", 0.0, 0.8333, 0.3115], ["H", 1.0, 0.3333, 0.3115], ["Ga", 0.9999, 0.5078, 0.9981], ["Ga", 0.1668, 0.8304, 0.0079], ["Ga", 0.0084, 0.9986, 0.9997], ["Ga", 0.1616, 0.3303, 0.997], ["Ga", 0.3355, 0.6666, 0.999], ["Ga", 0.3354, 0.171, 0.9987], ["Ga", 0.4983, 0.4976, 0.0078], ["Ga", 0.6837, 0.8381, 0.9992], ["Ga", 0.5009, 0.9985, 0.9954], ["Ga", 0.6677, 0.3426, 0.9966], ["Ga", 0.8334, 0.6623, 0.0087], ["Ga", 0.8337, 0.1683, 0.9967], ["N", 0.171, 0.6659, 0.0135], ["N", 0.3346, 0.0003, 0.0113], ["N", 0.1698, 0.1699, 0.0122], ["N", 0.3306, 0.4977, 0.0121], ["N", 0.5081, 0.8344, 0.0102], ["N", 0.5018, 0.3329, 0.0133], ["N", 0.6668, 0.6649, 0.014], ["N", 0.8434, 0.0062, 0.0121], ["N", 0.664, 0.1691, 0.0096], ["N", 0.8333, 0.4966, 0.0138], ["N", 0.9991, 0.8297, 0.0147], ["N", 0.9993, 0.3384, 0.0105], ["Ga", 0.1667, 0.6638, 0.0515], ["Ga", 0.3369, 0.0029, 0.0506], ["Ga", 0.1675, 0.1682, 0.0499], ["Ga", 0.3299, 0.4989, 0.0509], ["Ga", 0.5013, 0.8345, 0.0492], ["Ga", 0.5009, 0.3311, 0.0513], ["Ga", 0.6661, 0.6683, 0.0527], ["Ga", 0.8352, 0.0023, 0.05], ["Ga", 0.6668, 0.1668, 0.0486], ["Ga", 0.8332, 0.496, 0.0515], ["Ga", 0.0004, 0.8354, 0.0529], ["Ga", 0.9994, 0.333, 0.0491], ["N", 0.0, 0.5, 0.063], ["N", 0.1667, 0.8333, 0.063], ["N", 0.0, 0.0, 0.063], ["N", 0.1667, 0.3333, 0.063], ["N", 0.3333, 0.6667, 0.063], ["N", 0.3333, 0.1667, 0.063], ["N", 0.5, 0.5, 0.063], ["N", 0.6667, 0.8333, 0.063], ["N", 0.5, 0.0, 0.063], ["N", 0.6667, 0.3333, 0.063], ["N", 0.8333, 0.6667, 0.063], ["N", 0.8333, 0.1667, 0.063], ["Ga", 0.0, 0.5, 0.1011], ["Ga", 0.1667, 0.8333, 0.1011], ["Ga", 0.0, 0.0, 0.1011], ["Ga", 0.1667, 0.3333, 0.1011], ["Ga", 0.3333, 0.6667, 0.1011], ["Ga", 0.3333, 0.1667, 0.1011], ["Ga", 0.5, 0.5, 0.1011], ["Ga", 0.6667, 0.8333, 0.1011], ["Ga", 0.5, 0.0, 0.1011], ["Ga", 0.6667, 0.3333, 0.1011], ["Ga", 0.8333, 0.6667, 0.1011], ["Ga", 0.8333, 0.1667, 0.1011], ["N", 0.1667, 0.6667, 0.1135], ["N", 0.3333, 1.0, 0.1135], ["N", 0.1667, 0.1667, 0.1135], ["N", 0.3333, 0.5, 0.1135], ["N", 0.5, 0.8333, 0.1135], ["N", 0.5, 0.3333, 0.1135], ["N", 0.6667, 0.6667, 0.1135], ["N", 0.8333, 1.0, 0.1135], ["N", 0.6667, 0.1667, 0.1135], ["N", 0.8333, 0.5, 0.1135], ["N", 0.0, 0.8333, 0.1135], ["N", 1.0, 0.3333, 0.1135], ["Ga", 0.1667, 0.6667, 0.1516], ["Ga", 0.3333, 1.0, 0.1516], ["Ga", 0.1667, 0.1667, 0.1516], ["Ga", 0.3333, 0.5, 0.1516], ["Ga", 0.5, 0.8333, 0.1516], ["Ga", 0.5, 0.3333, 0.1516], ["Ga", 0.6667, 0.6667, 0.1516], ["Ga", 0.8333, 1.0, 0.1516], ["Ga", 0.6667, 0.1667, 0.1516], ["Ga", 0.8333, 0.5, 0.1516], ["Ga", 0.0, 0.8333, 0.1516], ["Ga", 1.0, 0.3333, 0.1516], ["N", 0.0, 0.5, 0.164], ["N", 0.1667, 0.8333, 0.164], ["N", 0.0, 0.0, 0.164], ["N", 0.1667, 0.3333, 0.164], ["N", 0.3333, 0.6667, 0.164], ["N", 0.3333, 0.1667, 0.164], ["N", 0.5, 0.5, 0.164], ["N", 0.6667, 0.8333, 0.164], ["N", 0.5, 0.0, 0.164], ["N", 0.6667, 0.3333, 0.164], ["N", 0.8333, 0.6667, 0.164], ["N", 0.8333, 0.1667, 0.164], ["Ga", 0.0, 0.5, 0.2021], ["Ga", 0.1667, 0.8333, 0.2021], ["Ga", 0.0, 0.0, 0.2021], ["Ga", 0.1667, 0.3333, 0.2021], ["Ga", 0.3333, 0.6667, 0.2021], ["Ga", 0.3333, 0.1667, 0.2021], ["Ga", 0.5, 0.5, 0.2021], ["Ga", 0.6667, 0.8333, 0.2021], ["Ga", 0.5, 0.0, 0.2021], ["Ga", 0.6667, 0.3333, 0.2021], ["Ga", 0.8333, 0.6667, 0.2021], ["Ga", 0.8333, 0.1667, 0.2021], ["N", 0.1667, 0.6667, 0.2146], ["N", 0.3333, 1.0, 0.2146], ["N", 0.1667, 0.1667, 0.2146], ["N", 0.3333, 0.5, 0.2146], ["N", 0.5, 0.8333, 0.2146], ["N", 0.5, 0.3333, 0.2146], ["N", 0.6667, 0.6667, 0.2146], ["N", 0.8333, 1.0, 0.2146], ["N", 0.6667, 0.1667, 0.2146], ["N", 0.8333, 0.5, 0.2146], ["N", 0.0, 0.8333, 0.2146], ["N", 1.0, 0.3333, 0.2146], ["H", 0.3333, 1.0, 0.2344], ["H", 0.1667, 0.1667, 0.2344], ["H", 0.3333, 0.5, 0.2344], ["H", 0.5, 0.8333, 0.2344], ["H", 0.6667, 0.6667, 0.2344], ["H", 0.6667, 0.1667, 0.2344], ["H", 0.8333, 0.5, 0.2344], ["H", 0.0, 0.8333, 0.2344], ["H", 1.0, 0.3333, 0.2344], ["O", 0.9986, 0.7177, 0.8502], ["Sr", 0.6414, 0.1028, 0.6082], ["O", 0.8244, 0.1526, 0.9614], ["O", 0.7243, 0.3804, 0.8337], ["O", 0.0634, 0.4885, 0.7522], ["O", 0.8379, 0.5637, 0.7741], ["Sr", 0.4689, 0.2139, 0.8521], ["Sr", 0.6192, 0.3253, 0.7895], ["La", 0.9557, 0.7845, 0.7591], ["O", 0.6261, 0.2897, 0.5834], ["Sr", 0.7947, 0.2433, 0.8637], ["Sr", 0.6938, 0.4682, 0.6639], ["La", 0.7847, 0.9098, 0.8765], ["O", 0.5843, 0.8463, 0.8995], ["O", 0.7935, 0.2375, 0.7719], ["O", 0.9079, 0.1466, 0.897], ["O", 0.3603, 0.3664, 0.8544], ["O", 0.9714, 0.2097, 0.7058], ["O", 0.2402, 0.6294, 0.6867], ["O", 0.2209, 0.8263, 0.642], ["O", 0.1086, 0.2861, 0.7988], ["La", 0.1014, 0.1194, 0.6744], ["O", 0.032, 0.0423, 0.8522], ["Sr", 0.426, 0.8548, 0.6713], ["O", 0.7491, 0.0336, 0.8376], ["O", 0.7858, 0.8425, 0.7415], ["O", 0.835, 0.6774, 0.5854], ["Sr", 0.5368, 0.7859, 0.9435], ["La", 0.5693, 0.691, 0.7661], ["Sr", 0.1797, 0.9024, 0.815], ["La", 0.028, 0.1976, 0.6061], ["O", 0.4294, 0.6774, 0.7993], ["Sr", 0.4043, 0.5373, 0.6638], ["O", 0.4783, 0.9814, 0.9598], ["O", 0.2064, 0.7723, 0.9115], ["O", 0.4121, 0.6681, 0.578], ["O", 0.3669, 0.1896, 0.9641], ["La", 0.423, 0.9106, 0.8884], ["Sr", 0.2679, 0.6966, 0.768], ["La", 0.9792, 0.4035, 0.7949], ["La", 0.1435, 0.622, 0.8538], ["O", 0.4593, 0.9524, 0.5816], ["O", 0.8342, 0.1634, 0.5824], ["O", 0.1582, 0.3259, 0.9614], ["O", 0.2742, 0.3278, 0.6915], ["O", 0.9399, 0.8641, 0.7991], ["O", 0.8913, 0.8591, 0.9116], ["Sr", 0.5088, 0.9027, 0.8197], ["Sr", 0.4659, 0.4066, 0.7222], ["O", 0.0036, 0.8764, 0.6847], ["O", 0.3725, 0.5431, 0.7422], ["La", 0.1423, 0.5453, 0.9354], ["O", 0.681, 0.3986, 0.9631], ["O", 0.1778, 0.125, 0.6296], ["O", 0.9037, 0.638, 0.639], ["La", 0.349, 0.3487, 0.9365], ["Sr", 0.7712, 0.6481, 0.9415], ["La", 0.1599, 0.4403, 0.7172], ["Sr", 0.0924, 0.9008, 0.8833], ["O", 0.1652, 0.8408, 0.5826], ["O", 0.0369, 0.5119, 0.5849], ["O", 0.8846, 0.4631, 0.6914], ["O", 0.3177, 0.6435, 0.964], ["Sr", 0.2414, 0.9636, 0.9455], ["O", 0.3062, 0.9599, 0.8568], ["Sr", 0.7558, 0.0504, 0.7406], ["Sr", 0.5985, 0.6729, 0.6043], ["O", 0.2229, 0.3132, 0.5807], ["O", 0.5361, 0.492, 0.7944], ["O", 0.9326, 0.1366, 0.6486], ["O", 0.5769, 0.1558, 0.891], ["Sr", 0.6555, 0.1984, 0.939], ["La", 0.2959, 0.7429, 0.6039], ["O", 0.5238, 0.4778, 0.5788], ["O", 0.9906, 0.9976, 0.5833], ["O", 0.7334, 0.8178, 0.9663], ["La", 0.9452, 0.067, 0.8148], ["O", 0.5317, 0.8875, 0.7608], ["Sr", 0.4753, 0.5945, 0.8815], ["O", 0.5405, 0.5604, 0.9266], ["La", 0.0563, 0.6912, 0.6745], ["O", 0.5128, 0.4555, 0.6327], ["O", 0.1417, 0.6411, 0.8094], ["La", 0.4067, 0.2902, 0.6031], ["O", 0.4355, 0.0856, 0.8044], ["La", 0.7943, 0.6214, 0.8276], ["Sr", 0.8166, 0.4085, 0.7376], ["O", 0.3794, 0.728, 0.8571], ["O", 0.562, 0.2762, 0.7399], ["La", 0.8189, 0.2166, 0.6752], ["O", 0.7306, 0.2944, 0.6388], ["O", 0.6889, 0.6963, 0.8544], ["O", 0.1881, 0.8685, 0.7633], ["O", 0.0068, 0.5734, 0.9653], ["La", 0.9553, 0.0642, 0.938], ["La", 0.3409, 0.4546, 0.8147], ["La", 0.0457, 0.8693, 0.6139], ["O", 0.1907, 0.1376, 0.9124], ["La", 0.8335, 0.476, 0.6041], ["O", 0.2414, 0.4535, 0.9062], ["La", 0.134, 0.2616, 0.8772], ["Sr", 0.7629, 0.8276, 0.6947], ["O", 0.0519, 0.9698, 0.9669], ["Sr", 0.4329, 0.0425, 0.7584], ["O", 0.6578, 0.9977, 0.6917], ["O", 0.6047, 0.5866, 0.6903], ["O", 0.0407, 0.3813, 0.849], ["O", 0.4707, 0.7536, 0.635]]}, "structure_after_r2scan": {"lattice_angstrom": [[9.567, 5.524, 0.0], [-9.567, 5.524, 0.0], [0.0, 0.0, 51.4]], "sites_fractional": [["Ga", 0.0058, 0.4995, 0.5499], ["Ga", 0.163, 0.8325, 0.5473], ["Ga", 0.9972, 0.9972, 0.5477], ["Ga", 0.177, 0.334, 0.5467], ["Ga", 0.3412, 0.6635, 0.5462], ["Ga", 0.3306, 0.1636, 0.5381], ["Ga", 0.4989, 0.4984, 0.5463], ["Ga", 0.6661, 0.8343, 0.5382], ["Ga", 0.4956, 0.9956, 0.5475], ["Ga", 0.6589, 0.3255, 0.548], ["Ga", 0.8335, 0.6704, 0.549], ["Ga", 0.8305, 0.1658, 0.547], ["N", 0.1707, 0.667, 0.5352], ["N", 0.3309, 0.9962, 0.5331], ["N", 0.1622, 0.1615, 0.5327], ["N", 0.336, 0.4979, 0.5323], ["N", 0.4996, 0.8347, 0.5321], ["N", 0.499, 0.3314, 0.5326], ["N", 0.6674, 0.6664, 0.5334], ["N", 0.8346, 0.0016, 0.5331], ["N", 0.6627, 0.1627, 0.534], ["N", 0.8324, 0.498, 0.5365], ["N", 0.9978, 0.8325, 0.5339], ["N", 0.0044, 0.3325, 0.5353], ["Ga", 0.1665, 0.666, 0.4967], ["Ga", 0.3329, 0.9971, 0.4949], ["Ga", 0.1639, 0.1662, 0.4947], ["Ga", 0.3334, 0.4997, 0.4952], ["Ga", 0.4979, 0.8336, 0.4945], ["Ga", 0.5023, 0.3349, 0.4947], ["Ga", 0.6675, 0.6648, 0.495], ["Ga", 0.8358, 0.0027, 0.4949], ["Ga", 0.6661, 0.1662, 0.4962], ["Ga", 0.8339, 0.4999, 0.4974], ["Ga", 0.9995, 0.8331, 0.4962], ["Ga", 0.001, 0.3343, 0.4967], ["N", 0.0, 0.5, 0.4829], ["N", 0.1667, 0.8333, 0.4829], ["N", 0.0, 0.0, 0.4829], ["N", 0.1667, 0.3333, 0.4829], ["N", 0.3333, 0.6667, 0.4829], ["N", 0.3333, 0.1667, 0.4829], ["N", 0.5, 0.5, 0.4829], ["N", 0.6667, 0.8333, 0.4829], ["N", 0.5, 0.0, 0.4829], ["N", 0.6667, 0.3333, 0.4829], ["N", 0.8333, 0.6667, 0.4829], ["N", 0.8333, 0.1667, 0.4829], ["Ga", 0.0, 0.5, 0.4448], ["Ga", 0.1667, 0.8333, 0.4448], ["Ga", 0.0, 0.0, 0.4448], ["Ga", 0.1667, 0.3333, 0.4448], ["Ga", 0.3333, 0.6667, 0.4448], ["Ga", 0.3333, 0.1667, 0.4448], ["Ga", 0.5, 0.5, 0.4448], ["Ga", 0.6667, 0.8333, 0.4448], ["Ga", 0.5, 0.0, 0.4448], ["Ga", 0.6667, 0.3333, 0.4448], ["Ga", 0.8333, 0.6667, 0.4448], ["Ga", 0.8333, 0.1667, 0.4448], ["N", 0.1667, 0.6667, 0.4324], ["N", 0.3333, 1.0, 0.4324], ["N", 0.1667, 0.1667, 0.4324], ["N", 0.3333, 0.5, 0.4324], ["N", 0.5, 0.8333, 0.4324], ["N", 0.5, 0.3333, 0.4324], ["N", 0.6667, 0.6667, 0.4324], ["N", 0.8333, 1.0, 0.4324], ["N", 0.6667, 0.1667, 0.4324], ["N", 0.8333, 0.5, 0.4324], ["N", 0.0, 0.8333, 0.4324], ["N", 1.0, 0.3333, 0.4324], ["Ga", 0.1667, 0.6667, 0.3943], ["Ga", 0.3333, 1.0, 0.3943], ["Ga", 0.1667, 0.1667, 0.3943], ["Ga", 0.3333, 0.5, 0.3943], ["Ga", 0.5, 0.8333, 0.3943], ["Ga", 0.5, 0.3333, 0.3943], ["Ga", 0.6667, 0.6667, 0.3943], ["Ga", 0.8333, 1.0, 0.3943], ["Ga", 0.6667, 0.1667, 0.3943], ["Ga", 0.8333, 0.5, 0.3943], ["Ga", 0.0, 0.8333, 0.3943], ["Ga", 1.0, 0.3333, 0.3943], ["N", 0.0, 0.5, 0.3818], ["N", 0.1667, 0.8333, 0.3818], ["N", 0.0, 0.0, 0.3818], ["N", 0.1667, 0.3333, 0.3818], ["N", 0.3333, 0.6667, 0.3818], ["N", 0.3333, 0.1667, 0.3818], ["N", 0.5, 0.5, 0.3818], ["N", 0.6667, 0.8333, 0.3818], ["N", 0.5, 0.0, 0.3818], ["N", 0.6667, 0.3333, 0.3818], ["N", 0.8333, 0.6667, 0.3818], ["N", 0.8333, 0.1667, 0.3818], ["Ga", 0.0, 0.5, 0.3438], ["Ga", 0.1667, 0.8333, 0.3438], ["Ga", 0.0, 0.0, 0.3438], ["Ga", 0.1667, 0.3333, 0.3438], ["Ga", 0.3333, 0.6667, 0.3438], ["Ga", 0.3333, 0.1667, 0.3438], ["Ga", 0.5, 0.5, 0.3438], ["Ga", 0.6667, 0.8333, 0.3438], ["Ga", 0.5, 0.0, 0.3438], ["Ga", 0.6667, 0.3333, 0.3438], ["Ga", 0.8333, 0.6667, 0.3438], ["Ga", 0.8333, 0.1667, 0.3438], ["N", 0.1667, 0.6667, 0.3313], ["N", 0.3333, 1.0, 0.3313], ["N", 0.1667, 0.1667, 0.3313], ["N", 0.3333, 0.5, 0.3313], ["N", 0.5, 0.8333, 0.3313], ["N", 0.5, 0.3333, 0.3313], ["N", 0.6667, 0.6667, 0.3313], ["N", 0.8333, 1.0, 0.3313], ["N", 0.6667, 0.1667, 0.3313], ["N", 0.8333, 0.5, 0.3313], ["N", 0.0, 0.8333, 0.3313], ["N", 1.0, 0.3333, 0.3313], ["H", 0.3333, 1.0, 0.3115], ["H", 0.1667, 0.1667, 0.3115], ["H", 0.3333, 0.5, 0.3115], ["H", 0.5, 0.8333, 0.3115], ["H", 0.6667, 0.6667, 0.3115], ["H", 0.6667, 0.1667, 0.3115], ["H", 0.8333, 0.5, 0.3115], ["H", 0.0, 0.8333, 0.3115], ["H", 1.0, 0.3333, 0.3115], ["Ga", 0.0028, 0.5148, 0.9982], ["Ga", 0.1621, 0.8255, 0.0037], ["Ga", 0.0083, 0.0014, 0.9987], ["Ga", 0.1585, 0.3328, 0.9973], ["Ga", 0.3401, 0.6692, 0.9982], ["Ga", 0.3353, 0.181, 0.9989], ["Ga", 0.4991, 0.4961, 0.007], ["Ga", 0.6824, 0.8357, 0.0002], ["Ga", 0.4998, 0.0057, 0.9953], ["Ga", 0.6716, 0.3425, 0.9967], ["Ga", 0.8314, 0.6653, 0.005], ["Ga", 0.8293, 0.1655, 0.9974], ["N", 0.1771, 0.6689, 0.0135], ["N", 0.3289, 0.002, 0.01], ["N", 0.1671, 0.1732, 0.0125], ["N", 0.3319, 0.4989, 0.0117], ["N", 0.5093, 0.8392, 0.0099], ["N", 0.5061, 0.3342, 0.0138], ["N", 0.6652, 0.6632, 0.0148], ["N", 0.8432, 0.006, 0.0123], ["N", 0.6638, 0.1698, 0.0106], ["N", 0.8352, 0.5023, 0.0134], ["N", 0.9987, 0.8313, 0.0133], ["N", 0.9952, 0.3402, 0.0105], ["Ga", 0.1677, 0.6655, 0.051], ["Ga", 0.3348, 0.0018, 0.0495], ["Ga", 0.1667, 0.1681, 0.0499], ["Ga", 0.3303, 0.4993, 0.0505], ["Ga", 0.5014, 0.8352, 0.0488], ["Ga", 0.5015, 0.3315, 0.0512], ["Ga", 0.6668, 0.6675, 0.0524], ["Ga", 0.8356, 0.0024, 0.0499], ["Ga", 0.6664, 0.167, 0.0487], ["Ga", 0.8332, 0.498, 0.0508], ["Ga", 0.0002, 0.8347, 0.0515], ["Ga", 0.9985, 0.3336, 0.0489], ["N", 0.0, 0.5, 0.063], ["N", 0.1667, 0.8333, 0.063], ["N", 0.0, 0.0, 0.063], ["N", 0.1667, 0.3333, 0.063], ["N", 0.3333, 0.6667, 0.063], ["N", 0.3333, 0.1667, 0.063], ["N", 0.5, 0.5, 0.063], ["N", 0.6667, 0.8333, 0.063], ["N", 0.5, 0.0, 0.063], ["N", 0.6667, 0.3333, 0.063], ["N", 0.8333, 0.6667, 0.063], ["N", 0.8333, 0.1667, 0.063], ["Ga", 0.0, 0.5, 0.1011], ["Ga", 0.1667, 0.8333, 0.1011], ["Ga", 0.0, 0.0, 0.1011], ["Ga", 0.1667, 0.3333, 0.1011], ["Ga", 0.3333, 0.6667, 0.1011], ["Ga", 0.3333, 0.1667, 0.1011], ["Ga", 0.5, 0.5, 0.1011], ["Ga", 0.6667, 0.8333, 0.1011], ["Ga", 0.5, 0.0, 0.1011], ["Ga", 0.6667, 0.3333, 0.1011], ["Ga", 0.8333, 0.6667, 0.1011], ["Ga", 0.8333, 0.1667, 0.1011], ["N", 0.1667, 0.6667, 0.1135], ["N", 0.3333, 1.0, 0.1135], ["N", 0.1667, 0.1667, 0.1135], ["N", 0.3333, 0.5, 0.1135], ["N", 0.5, 0.8333, 0.1135], ["N", 0.5, 0.3333, 0.1135], ["N", 0.6667, 0.6667, 0.1135], ["N", 0.8333, 1.0, 0.1135], ["N", 0.6667, 0.1667, 0.1135], ["N", 0.8333, 0.5, 0.1135], ["N", 0.0, 0.8333, 0.1135], ["N", 1.0, 0.3333, 0.1135], ["Ga", 0.1667, 0.6667, 0.1516], ["Ga", 0.3333, 1.0, 0.1516], ["Ga", 0.1667, 0.1667, 0.1516], ["Ga", 0.3333, 0.5, 0.1516], ["Ga", 0.5, 0.8333, 0.1516], ["Ga", 0.5, 0.3333, 0.1516], ["Ga", 0.6667, 0.6667, 0.1516], ["Ga", 0.8333, 1.0, 0.1516], ["Ga", 0.6667, 0.1667, 0.1516], ["Ga", 0.8333, 0.5, 0.1516], ["Ga", 0.0, 0.8333, 0.1516], ["Ga", 1.0, 0.3333, 0.1516], ["N", 0.0, 0.5, 0.164], ["N", 0.1667, 0.8333, 0.164], ["N", 0.0, 0.0, 0.164], ["N", 0.1667, 0.3333, 0.164], ["N", 0.3333, 0.6667, 0.164], ["N", 0.3333, 0.1667, 0.164], ["N", 0.5, 0.5, 0.164], ["N", 0.6667, 0.8333, 0.164], ["N", 0.5, 0.0, 0.164], ["N", 0.6667, 0.3333, 0.164], ["N", 0.8333, 0.6667, 0.164], ["N", 0.8333, 0.1667, 0.164], ["Ga", 0.0, 0.5, 0.2021], ["Ga", 0.1667, 0.8333, 0.2021], ["Ga", 0.0, 0.0, 0.2021], ["Ga", 0.1667, 0.3333, 0.2021], ["Ga", 0.3333, 0.6667, 0.2021], ["Ga", 0.3333, 0.1667, 0.2021], ["Ga", 0.5, 0.5, 0.2021], ["Ga", 0.6667, 0.8333, 0.2021], ["Ga", 0.5, 0.0, 0.2021], ["Ga", 0.6667, 0.3333, 0.2021], ["Ga", 0.8333, 0.6667, 0.2021], ["Ga", 0.8333, 0.1667, 0.2021], ["N", 0.1667, 0.6667, 0.2146], ["N", 0.3333, 1.0, 0.2146], ["N", 0.1667, 0.1667, 0.2146], ["N", 0.3333, 0.5, 0.2146], ["N", 0.5, 0.8333, 0.2146], ["N", 0.5, 0.3333, 0.2146], ["N", 0.6667, 0.6667, 0.2146], ["N", 0.8333, 1.0, 0.2146], ["N", 0.6667, 0.1667, 0.2146], ["N", 0.8333, 0.5, 0.2146], ["N", 0.0, 0.8333, 0.2146], ["N", 1.0, 0.3333, 0.2146], ["H", 0.3333, 1.0, 0.2344], ["H", 0.1667, 0.1667, 0.2344], ["H", 0.3333, 0.5, 0.2344], ["H", 0.5, 0.8333, 0.2344], ["H", 0.6667, 0.6667, 0.2344], ["H", 0.6667, 0.1667, 0.2344], ["H", 0.8333, 0.5, 0.2344], ["H", 0.0, 0.8333, 0.2344], ["H", 1.0, 0.3333, 0.2344], ["O", 0.985, 0.7279, 0.8585], ["Sr", 0.6367, 0.1163, 0.6093], ["O", 0.8034, 0.1291, 0.9626], ["O", 0.716, 0.4211, 0.8319], ["O", 0.0388, 0.5325, 0.7508], ["O", 0.8154, 0.5949, 0.7757], ["Sr", 0.4635, 0.2555, 0.8516], ["Sr", 0.6021, 0.363, 0.7888], ["La", 0.9464, 0.8168, 0.761], ["O", 0.6255, 0.2981, 0.5832], ["Sr", 0.7938, 0.2917, 0.8616], ["Sr", 0.6737, 0.4882, 0.6666], ["La", 0.7797, 0.9603, 0.8765], ["O", 0.5785, 0.8866, 0.9003], ["O", 0.7669, 0.2782, 0.7695], ["O", 0.9052, 0.1986, 0.8983], ["O", 0.3509, 0.4068, 0.8513], ["O", 0.9529, 0.2306, 0.7054], ["O", 0.2215, 0.6659, 0.6857], ["O", 0.2053, 0.8482, 0.641], ["O", 0.0732, 0.3084, 0.7941], ["La", 0.0851, 0.1537, 0.6755], ["O", 0.0227, 0.0855, 0.8528], ["Sr", 0.4116, 0.8886, 0.6717], ["O", 0.7426, 0.0792, 0.8371], ["O", 0.7775, 0.8776, 0.7437], ["O", 0.831, 0.6894, 0.5844], ["Sr", 0.5642, 0.8297, 0.9441], ["La", 0.5451, 0.7208, 0.7642], ["Sr", 0.1884, 0.9554, 0.8134], ["La", 0.0221, 0.2147, 0.6055], ["O", 0.4001, 0.6923, 0.7992], ["Sr", 0.3985, 0.5719, 0.6676], ["O", 0.4778, 0.0053, 0.9599], ["O", 0.2131, 0.8278, 0.9131], ["O", 0.3935, 0.6676, 0.5797], ["O", 0.3662, 0.2453, 0.9657], ["La", 0.4218, 0.9546, 0.8864], ["Sr", 0.2485, 0.7308, 0.7676], ["La", 0.9519, 0.439, 0.7928], ["La", 0.1475, 0.6603, 0.8508], ["O", 0.4606, 0.9611, 0.5819], ["O", 0.8195, 0.1533, 0.5822], ["O", 0.1411, 0.3361, 0.9621], ["O", 0.2548, 0.3618, 0.6926], ["O", 0.9437, 0.8981, 0.8012], ["O", 0.8874, 0.9062, 0.911], ["Sr", 0.5108, 0.9399, 0.8164], ["Sr", 0.4315, 0.4291, 0.7276], ["O", 0.9904, 0.9089, 0.6846], ["O", 0.3441, 0.5937, 0.7394], ["La", 0.1663, 0.6211, 0.9342], ["O", 0.6993, 0.3938, 0.963], ["O", 0.1654, 0.145, 0.6301], ["O", 0.883, 0.6589, 0.6395], ["La", 0.3481, 0.4061, 0.937], ["Sr", 0.7823, 0.6855, 0.9354], ["La", 0.1323, 0.4763, 0.7158], ["Sr", 0.0868, 0.9411, 0.883], ["O", 0.1587, 0.8462, 0.5826], ["O", 0.0159, 0.5039, 0.5858], ["O", 0.8777, 0.4864, 0.6907], ["O", 0.3402, 0.6556, 0.9627], ["Sr", 0.2634, 0.0287, 0.9434], ["O", 0.2945, 0.0066, 0.8569], ["Sr", 0.7522, 0.0891, 0.7414], ["Sr", 0.5873, 0.6875, 0.6058], ["O", 0.2233, 0.3208, 0.5806], ["O", 0.4784, 0.4888, 0.7823], ["O", 0.9268, 0.1833, 0.6475], ["O", 0.5797, 0.1962, 0.8887], ["Sr", 0.6756, 0.2107, 0.9356], ["La", 0.2921, 0.7611, 0.6053], ["O", 0.5255, 0.4898, 0.5804], ["O", 0.99, 0.0108, 0.5829], ["O", 0.7299, 0.7983, 0.9686], ["La", 0.9315, 0.0973, 0.8145], ["O", 0.5286, 0.9264, 0.7646], ["Sr", 0.4765, 0.6391, 0.8781], ["O", 0.5483, 0.5963, 0.9226], ["La", 0.0388, 0.7197, 0.6748], ["O", 0.495, 0.4819, 0.635], ["O", 0.1091, 0.6839, 0.8082], ["La", 0.4001, 0.3083, 0.6068], ["O", 0.4314, 0.1228, 0.8039], ["La", 0.8123, 0.6685, 0.8294], ["Sr", 0.7914, 0.4499, 0.7363], ["O", 0.3857, 0.7852, 0.8553], ["O", 0.5439, 0.3022, 0.7358], ["La", 0.7986, 0.2393, 0.6755], ["O", 0.6942, 0.3097, 0.6398], ["O", 0.6975, 0.7511, 0.8528], ["O", 0.1847, 0.9136, 0.7627], ["O", 0.0298, 0.6219, 0.9686], ["La", 0.9752, 0.1112, 0.9373], ["La", 0.3077, 0.4639, 0.8096], ["La", 0.0403, 0.8858, 0.6144], ["O", 0.1976, 0.1923, 0.9125], ["La", 0.8185, 0.4916, 0.6052], ["O", 0.2407, 0.5064, 0.9054], ["La", 0.1315, 0.3079, 0.8765], ["Sr", 0.7507, 0.8555, 0.6972], ["O", 0.0563, 0.989, 0.9654], ["Sr", 0.4318, 0.0809, 0.7572], ["O", 0.6414, 0.0221, 0.6932], ["O", 0.5926, 0.6102, 0.6947], ["O", 0.0435, 0.4193, 0.8464], ["O", 0.4672, 0.7855, 0.6362]]}, "definitions": "The barrier for holes is the channel's valence edge less the insulator's, and that for electrons is the insulator's conduction edge less the channel's. By our own rule, the glass's valence edge passes over one filled level for every 20 anions, which in oxides usually puts it 0.2 to 0.7 eV under the highest, and with nitrogen can put it further. Its conduction edge passes over up to as many empty levels that are spread over fewer than ten atoms.", "run_times": ["r²SCAN and HSE06 on the channel's crystal (4 atoms): 11 s on 16 vCPUs (Intel Xeon).", "melt, quench and vibrations of the glass with PET-MAD, 6 runs (99 atoms): 923 to 1,396 s each on 4 vCPUs (AMD EPYC, Intel Xeon).", "r²SCAN relaxation of the glass in the DFT code, 6 runs (99 atoms): 155 to 805 s each on 16 vCPUs (AMD EPYC, Intel Xeon).", "levels of the glass in the DFT code, once with HSE06 and twice with dielectric-dependent PBE0, 6 runs (99 atoms): 366 to 593 s each on 16 vCPUs (AMD EPYC).", "melt and quench of the insulator on the channel with PET-MAD, 10 runs (276 atoms): 1,069 to 6,337 s each on 16 vCPUs (AMD EPYC).", "r²SCAN relaxation of the stack in the DFT code, 10 runs (366 atoms): 748 to 1,651 s each on 16 vCPUs (Intel Xeon)."]}